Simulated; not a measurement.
{"formula": "Na4Ac3PuS8", "space_group": "R-3m", "property": "refractive index and optical absorption", "method": {"name": "r²SCAN+rVV10 by independent particles, moved to HSE06's gap, without excitons, local fields, phonons or spin–orbit coupling", "program": "dft", "known_error": "We have no test on magnets, and in our tests on 54 other crystals with direct gaps over 1.2 eV, it missed the refractive index measured below the gap by 3% on average."}, "notes": ["Spin–orbit coupling, which is left out, splits a partly filled f shell, and may change the gap and this spectrum markedly.", "The onsets share the error of HSE06's gap. We have no test on such magnets, and in our tests on four magnetic dioxides of actinides HSE06 missed the measured gap by 0.3 eV on average.", "Coordinates of k are in the reciprocal axes of the conventional cell.", "The remaining notes are on the crystal's structure and ground state.", "A partly filled 5f shell has several states in r²SCAN, and a calculation can end in one that is up to 0.1 eV per atom above the lowest, with another gap and another ranking of the magnetic orders.", "r²SCAN puts the filled 5f levels of plutonium too high and the empty ones too low, so the real gap may be much wider than r²SCAN's.", "With spin–orbit coupling a gap in r²SCAN+rVV10 is usually too narrow, so it needn't be nearer the real one than the gap without.", "r²SCAN+rVV10 can choose the wrong magnetic order, or give one to a crystal that really has none."], "caution": "Some of these results are doubtful; see the notes after them.", "structure": {"cell": {"a": 8.562, "c": 19.725}, "sites": [["Na", "3a", 0, 0, 0], ["Na", "9e", 0.5, 0, 0], ["Ac", "9d", 0.5, 0, 0.5], ["Pu", "3b", 0, 0, 0.5], ["S", "6c", 0, 0, 0.2494], ["S", "18h", 0.1602, 0.8398, 0.5802]], "relaxed_in": "r²SCAN+rVV10", "starting_structure": "a calculated one from the Alexandria database"}, "values": {"refractive_index_at_long_wavelengths": 2.08, "electronic_permittivity": 4.35, "refractive_index_at_589_nm": 2.15, "refractive_index_at_589_nm_by_polarisation": {"across c": 2.19, "along c": 2.06}, "birefringence_at_long_wavelengths": 0.112, "birefringence_at_589_nm": 0.131, "abbe_number": null, "onset_of_direct_absorption_at_1_per_μm_eV": 3.05, "onset_above_band_gap_eV": 0.3, "onset_of_direct_absorption_at_10_per_μm_eV": 4.33, "direct_absorption_at_589_nm_per_μm": 0, "efficiency_of_an_ideal_solar_cell_0.5_μm_thick_by_direct_absorption_percent": 2.9}, "ground_state": {"method": "r²SCAN+rVV10", "program": "dft", "energy_above_hull_meV_per_atom": 16, "magnetic_order": "ferromagnetic", "kind_of_order_is_decided_in_this_method": false}, "notes_on_the_results": {"notes": ["Every transition is moved up by 1.76 eV, which makes the least direct gap 2.75 eV, as in HSE06. That is also its band gap. The calculated cell is nearly 4 copies of a smaller one, whose bands it folds together, so the least direct gap here may be an indirect gap of that smaller cell.", "The transition across r²SCAN+rVV10's least direct gap, at a point near k = (0.3, 0.3, 0) in this cell's folded zone, is forbidden or nearly so: its Kane energy 2|p|²/m is under 0.01 eV. No transition at that point up to 3.0 eV higher has a mean Kane energy of 1 eV.", "Direct absorption that is under 1 per μm, but can still matter in a thick piece, begins at the least direct gap of 2.75 eV.", "Some polarisation reaches 1 per μm at 2.94 eV, but from 3.16 to 3.39 eV none does, and only at 3.77 eV do they all. By axis, it is first reached at 3.05 eV across c and 3.06 eV along c. In between, the strongest absorption falls back to 0.08 per μm, at 3.25 eV.", "Up to 10 eV, the mean ε₂, smoothed by 0.1 eV, has peaks of 1.2 at 4.5 eV and 7.4 at 8.6 eV.", "The mean index rises by 0.0539 from 656 to 486 nm, for an Abbe number of 21.4, which doesn't count, since the crystal absorbs at or near those wavelengths.", "Sunlight (AM1.5G) offers 3.6 mA/cm² above the band gap of 2.75 eV, of which a film 500 nm thick on a mirror, with no reflection at its front, absorbs 1.3. With only the radiative loss of a perfect absorber with that gap, a film's efficiency would be 2.9%. That is as uncertain as the absorption near the edge.", "The shift exceeds the gap that it corrects, so the strength of the absorption near the edge is uncertain. Where that absorption is strong, the index is uncertain too, even at long wavelengths. In a magnet one shift for all transitions is crude, and those within an ion's own shell, which colour many such crystals, are missing. Its magnetic order, with its orbitals, has less symmetry than the given structure, and so adds to any difference between polarisations. Domains, or warmth, would average that part out. With Pu, spin–orbit coupling could lower the edge by anything from almost nothing to about 1.2 eV, and no value from this spectrum is corrected for that. If p, d or f levels of Pu form a band edge, spin–orbit coupling mixes them, which can brighten a weak or forbidden transition, though not one that parity forbids, and can shrink the spread between polarisations. r²SCAN+rVV10 misplaces the f levels of Pu, so the transitions from or to them are unreliable.", "The order of its spins splits polarisations that the given structure makes alike, so the spread of the onsets is unsure, and the birefringence may owe something to that order.", "A weaker band lies below the main absorption, and the onset at 1 per μm may be either's.", "The remaining notes are on the crystal's structure and ground state.", "The ground state's moments on plutonium are the spins alone, without the orbital moments that spin–orbit coupling brings. The real moments on plutonium, and their order, may be quite different, or they may vanish.", "The magnetic order is undecided, since the lowest states are too close to rank with confidence. The spins lie 8.2 Å or more apart and hardly couple, so they would be paramagnetic at all but the lowest temperatures."]}, "run_times": {"this_property": ["HSE06 single point with band energies, 2 runs (16 atoms, 16 k-points, bands at 7 k-points, spin-polarised): 9.2 to 10 min each on 32 vCPUs (Intel Xeon).", "PBEsol+U single point, 2 runs (16 atoms, 6 k-points, spin-polarised): 14 to 27 s each on 4 vCPUs (Intel Xeon).", "PBEsol+U search for the lowest filling of the orbitals (16 atoms, 6 k-points, spin-polarised, light settings): 61 s on 4 vCPUs (Intel Xeon).", "r²SCAN+rVV10 single point with independent-particle optics, 2 runs (16 atoms, 105 k-points, spin-polarised): 1.9 min (1 k-point for the optics, 73 empty bands) and 13 min (124 empty bands, k·p interpolation between the k-points) on 16 vCPUs (Intel Xeon).", "Together these used 14 vCPU-hours."]}}